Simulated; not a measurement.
{"material": "amorphous Sb₁₆Se₅₀Te₃₄", "nominal_atomic_percent": {"Sb": 16.0, "Se": 50.0, "Te": 34.0}, "how_its_cells_were_made": "A learned potential (a NEP) cooled 6 melts of about 100 atoms (starting temperature 1200 K) at 0.7 K/ps, under 0.3 GPa, and another, PET-MAD, annealed them. VASP, in r²SCAN+rVV10 without spin, then relaxed each glass's atoms and volume at 0 K. The melts were cooled under a load, which was chosen to bring six trial glasses near their measured densities. So fast a quench leaves more disorder than a real glass has, and the composition may really crystallise or unmix.", "cell": "Number 3 of 6. One cell's values scatter about the glass's.", "atoms_in_the_cell": {"Sb": 16, "Se": 50, "Te": 34}, "structure": {"method": "A learned potential's quench, last relaxed in r²SCAN+rVV10 by our DFT code.", "cubic_cell_side_angstrom": 14.814, "positions_angstrom": {"Sb": [[6.23, 3.07, 9.72], [7.41, 6.8, 1.85], [3.48, 2.29, 5.13], [7.86, 11.25, 5.93], [4.45, 8.13, 0.31], [10.17, 13.22, 3.29], [14.32, 14.76, 11.26], [8.7, 10.61, 1.17], [5.98, 4.88, 13.09], [0.19, 7.05, 11.76], [13.77, 8.17, 6.02], [1.12, 6.22, 2.07], [5.08, 13.67, 3.11], [11.64, 13.94, 14.43], [4.95, 9.11, 4.08], [10.05, 13.94, 10.56]], "Se": [[0.21, 13.49, 9.05], [13.79, 7.31, 14.03], [8.01, 10.58, 13.4], [5.58, 10.13, 1.68], [7.16, 8.75, 5.36], [7.4, 4.37, 0.97], [3.42, 9.82, 13.33], [10.75, 6.86, 11.37], [5.34, 6.53, 3.39], [8.08, 1.36, 8.28], [14.74, 10.34, 7.28], [4.25, 1.42, 8.55], [9.42, 14.0, 13.1], [6.37, 7.38, 12.99], [1.79, 5.67, 4.56], [9.68, 10.76, 4.12], [3.59, 4.99, 14.81], [0.65, 5.53, 8.39], [13.36, 6.42, 7.97], [0.36, 2.52, 10.59], [11.6, 11.85, 10.33], [8.03, 13.14, 1.77], [2.29, 2.82, 2.86], [1.48, 7.78, 5.58], [5.68, 1.16, 4.2], [6.51, 0.69, 14.58], [10.55, 1.02, 1.35], [8.16, 4.51, 11.19], [12.16, 1.89, 6.02], [2.73, 7.88, 12.13], [14.8, 13.14, 14.72], [8.53, 14.2, 5.3], [9.4, 6.75, 3.61], [4.24, 4.4, 10.89], [13.9, 13.92, 5.53], [13.95, 9.23, 10.88], [3.69, 12.44, 7.94], [13.54, 6.91, 3.12], [12.05, 0.78, 10.28], [2.49, 13.75, 3.56], [5.41, 12.0, 5.13], [12.09, 12.58, 6.28], [10.32, 8.01, 0.35], [12.0, 3.79, 13.37], [11.22, 11.69, 0.97], [6.66, 1.28, 12.23], [4.26, 5.38, 7.12], [2.27, 8.51, 1.99], [2.36, 0.01, 5.63], [3.3, 13.62, 13.69]], "Te": [[9.57, 10.07, 10.51], [12.75, 9.18, 2.23], [10.69, 4.74, 2.82], [12.84, 1.66, 2.28], [3.9, 9.15, 7.66], [7.39, 7.74, 9.99], [6.1, 12.92, 10.97], [8.94, 2.98, 3.99], [6.11, 14.59, 8.02], [0.62, 3.07, 7.48], [3.94, 6.73, 9.27], [13.77, 13.78, 2.98], [14.78, 10.85, 3.29], [5.95, 12.17, 13.58], [1.23, 9.36, 9.2], [14.78, 1.45, 14.74], [14.27, 4.19, 14.49], [4.73, 3.62, 1.82], [1.23, 11.02, 0.79], [10.14, 3.39, 6.43], [9.03, 2.26, 12.21], [6.03, 10.11, 9.24], [1.91, 2.43, 12.6], [14.02, 3.49, 5.17], [13.34, 12.15, 12.65], [12.38, 4.95, 11.13], [2.32, 12.42, 9.97], [9.05, 6.95, 7.87], [10.31, 14.21, 7.13], [6.61, 4.49, 7.27], [3.54, 0.21, 11.57], [4.1, 1.05, 0.45], [11.63, 8.62, 13.16], [10.54, 9.31, 7.99]]}}, "density": {"method": "The volume that VASP's r²SCAN+rVV10 gave after the learned potential's quench.", "known_error": "It was about 4% under the measured density in 32 chalcogenide glasses and films.", "g_per_cm3": 5.23}, "thermal_conductivity": {"method": "Calculated by the harmonic theory of Allen and Feldman, in r²SCAN+rVV10 without spin, by our plane-wave PAW DFT code. That relaxed the cell's atoms again at its volume, to 0.003 eV/Å, and found its force constants by perturbation theory, at 300 eV and Γ. They were interpolated to 4×4×4 wavevectors. The long-ranged forces of the Born charges are left out in this cell, where the filled and empty levels at that k-point, which may be a defect's, lie within 0.5 eV, and the levels there are smeared by 0.05 eV. A mode's diffusivity sums its couplings to the others by the heat flux, and we gave that sum's delta function a Gaussian's standard deviation of 0.3 meV, which is four spacings of the lower half of the modes. The modes have Bose–Einstein statistics, and the structure is frozen at every temperature. Anharmonicity, the long free paths of sound waves, any electrons' heat and a film's interfaces are left out.", "known_error": "It usually reads low, and it failed its check on changes. For about 35 chalcogenide glasses and films at room temperature, it gave a median of about 0.75 of the measured value, and 0.6 to 1.15 for eight in ten. Most bulk selenides read about 0.7, as did Ge₂Sb₂Te₅, the best-measured film, while one laboratory's films and two Te-rich glasses mostly read high. It followed the changes among bulk Ge–Ga–Se glasses, but among like tellurides it did worse than assuming none. Other temperatures are unchecked, and many such glasses soften or crystallise below 600 K.", "cautions": ["Some of these results are doubtful; see the notes after them."], "at_300_k_w_per_m_k": 0.139, "along_x_y_and_z_at_300_k_w_per_m_k": [0.141, 0.144, 0.133], "by_temperature_w_per_m_k": {"100 K": 0.131, "150 K": 0.136, "200 K": 0.138, "250 K": 0.139, "300 K": 0.139, "400 K": 0.14, "500 K": 0.14, "600 K": 0.14}, "notes_on_the_results": {"cautions": ["In this cell, some interpolated modes away from Γ are imaginary, and are left out."]}}, "run_times": ["r²SCAN+rVV10 relaxation, perturbation theory and Allen–Feldman sums in our DFT code (100 atoms): 3,826 s on 16 vCPUs (Intel Xeon)."]}